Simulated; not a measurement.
{"formula": "NbMoCo6", "space_group": "Pmm2", "property": "Bader charges", "method": {"name": "r²SCAN, with Bader's analysis of the density", "program": "our DFT code", "known_error": "In our tests on over 100 crystals, our DFT code's and VASP's mean charges of an element differed by 0.01 e in the median, and by about 0.3 e at most, in perchlorates, where our DFT code's match a calculation with all the electrons."}, "notes": ["Sites are numbered by element in the order of the structure's list, and are given only where an element's atoms differ by 0.05 e or more.", "A Bader charge is not an oxidation state: in a salt it's usually smaller, and in an alloy it also counts how the atoms share the space.", "Our own script averages the atoms' charges, and gives any maximum of the density on a bond between two like atoms of a non-metal or metalloid to those atoms.", "Electrons between the atoms, as in an electride, count as an atom's unless the density has a maximum there.", "The remaining notes are on the crystal's structure and ground state.", "r²SCAN puts the magnetic metals Cr, Fe and Co too low in energy beside many of their compounds, so one that has been made can seem unstable, most of all where that element is among its competing phases.", "r²SCAN can give a metal moments that are too large, or that the real one lacks, and can choose the wrong order."], "values": {"mean_charges_e": {"Nb": 1.13, "Mo": 0.55, "Co": -0.28}, "charges_of_unlike_sites_e": {"Co1": -0.36, "Co2": -0.36, "Co3": -0.24, "Co4": -0.24}, "mean_basin_volumes_Å3": {"Nb": 12.7, "Mo": 13.8, "Co": 11.8}}, "structure": {"cell": {"a": 4.176, "b": 5.06, "c": 4.598}, "sites": [["Nb", "1a", 0, 0, 0], ["Mo", "1d", 0.5, 0.5, 0.2557], ["Co", "1b", 0, 0.5, 0.947], ["Co", "1c", 0.5, 0, 0.321], ["Co", "2g", 0, 0.2644, 0.4782], ["Co", "2h", 0.5, 0.2452, 0.7787]], "relaxed_in": "r²SCAN", "starting_structure": "a calculated one from the Open Quantum Materials Database"}, "ground_state": {"method": "r²SCAN", "program": "our DFT code", "energy_above_hull_meV_per_atom": 84, "magnetic_order": "antiferromagnetic"}, "run_times": {"this_property": ["Our DFT code, r²SCAN single point with Bader charges (16 atoms, 448 k-points, spin-polarised): 61 s on 16 vCPUs (AMD EPYC)."]}}